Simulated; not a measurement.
{"series": "decomposition of an adsorbed fragment, as the site's atoms change (reaction: SiH₂Cl* → SiHCl* + H*; crystal: Ge; face: (001)-2×1; cover of the other sites: none; site: the two atoms of one dimer; other atom's group: Cl)", "what_changes": "the site's atoms", "about": "These values are gathered from the members' own records, and the series may have further members that aren't given here. A pair of members is compared in the methods that have both. The methods disagree on it if two put it in opposite orders, each by more than any stated margin, and it's otherwise too close to tell if one is within that margin. Signs are counted likewise. A percentage is null where the mean size is within the margin. Agreement between methods doesn't show that they're right.", "quantities": [{"quantity": "the reaction energy, in eV", "methods_and_checks": ["Plane-wave PAW DFT on slabs in the DFT code, with no zero-point terms. A learned potential proposed the structures, r²SCAN+rVV10 converged them, and any other method is a single point on those. This sort of step missed our check against measurements. Against a barrier that we estimated from the measured lifetime of SiH₃ on Si(001) and an assumed prefactor, with zero-point terms added and the lowest of our mechanisms, r²SCAN+rVV10 was 0.34 eV too low (36% of its size). On the same structures the error was 0.34 eV (37%) in HSE06-D3(BJ), 0.53 eV (56%) in rev-vdW-DF2, 0.40 eV (43%) in RPBE. RPBE has no dispersion term, so can put a state that dispersion binds, as it does a large adsorbed molecule, far too high. The methods' agreement is therefore also counted without it."], "members": [{"member": "at the two atoms of one dimer (Ge–SiH₂Cl and Ge–Cl)", "note": "Its own record lists a doubt.", "r²SCAN+rVV10": -0.22, "HSE06-D3(BJ)": -0.14, "rev-vdW-DF2": -0.03, "RPBE": -0.07}, {"member": "at the two atoms of one dimer (Ge–SiH₂Cl and Sn–Cl)", "note": "Its own record lists a doubt.", "r²SCAN+rVV10": -0.14, "HSE06-D3(BJ)": -0.06, "rev-vdW-DF2": 0.03, "RPBE": -0.02}], "agreement": {"margin": 0.03, "all methods but RPBE": {"on_each_member's_sign": {"agree": 0, "disagree": 0, "too_close_to_tell": 2}, "on_each_pair's_order": {"agree": 1, "disagree": 0}}, "all methods": {"on_each_member's_sign": {"agree": 0, "disagree": 0, "too_close_to_tell": 2}, "on_each_pair's_order": {"agree": 1, "disagree": 0}}, "HSE06-D3(BJ) against r²SCAN+rVV10": {"on_each_member's_sign": {"agree": 2, "disagree": 0}, "on_each_pair's_order": {"agree": 1, "disagree": 0}, "mean_difference": 0.08, "mean_absolute_difference_as_percent_of_the_mean_size": 44.4, "mean_absolute_difference_in_changes_between_members_as_percent_of_their_mean_size": 0.0}, "rev-vdW-DF2 against r²SCAN+rVV10": {"on_each_member's_sign": {"agree": 0, "disagree": 0, "too_close_to_tell": 2}, "on_each_pair's_order": {"agree": 1, "disagree": 0}, "mean_difference": 0.18, "mean_absolute_difference_as_percent_of_the_mean_size": 100.0, "mean_absolute_difference_in_changes_between_members_as_percent_of_their_mean_size": 25.0}, "RPBE against r²SCAN+rVV10": {"on_each_member's_sign": {"agree": 1, "disagree": 0, "too_close_to_tell": 1}, "on_each_pair's_order": {"agree": 1, "disagree": 0}, "mean_difference": 0.135, "mean_absolute_difference_as_percent_of_the_mean_size": 75.0, "mean_absolute_difference_in_changes_between_members_as_percent_of_their_mean_size": 37.5}}}]}